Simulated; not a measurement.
{"formula": "Sr3Sn2O7", "space_group": "Cmcm", "property": "electronic permittivity and Born charges", "method": {"name": "HSE06 perturbation theory, with the ions held, on the structure from r²SCAN", "program": "dft", "known_error": "In our tests of HSE06 on 19 crystals without moments, the electronic permittivity was typically 2% from the measured one, and at worst 35% too low."}, "notes": ["The indices and the reflectance, at normal incidence, hold well below the gap and above the vibrations, and the polarisability is by Clausius and Mossotti's relation. A single permittivity is a mean over directions, and the single index and the reflectance follow from the mean electronic permittivity. The principal indices are listed lowest first, and the birefringence is their spread.", "Tensors have x along a and y in the plane of a and b, and a Born tensor is that of the atom at its site's listed position, with a row for each direction of the field. An element's sites are numbered in the structure's order.", "The values leave out spin–orbit coupling.", "The remaining notes are on the crystal's structure and ground state.", "The gap in r²SCAN is typically 20 to 30% too narrow, by our tests."], "caution": "Some of these results are doubtful; see the notes after them.", "structure": {"cell": {"a": 20.539, "b": 5.798, "c": 5.722}, "sites": [["Sr", "4c", 0, 0.2468, 0.25], ["Sr", "8g", 0.1868, 0.2388, 0.25], ["Sn", "8g", 0.0985, 0.7489, 0.25], ["O", "4c", 0, 0.6832, 0.25], ["O", "8e", 0.0842, 0, 0], ["O", "8e", 0.3897, 0, 0], ["O", "8g", 0.197, 0.8038, 0.25]], "relaxed_in": "r²SCAN", "starting_structure": "a calculated one from the Materials Project"}, "values": {"electronic_permittivity": 3.61, "refractive_index": 1.9, "principal_refractive_indices": [1.891, 1.899, 1.908], "birefringence": 0.017, "reflectance_below_the_gap": 0.096, "electronic_polarisability_Å3_per_formula_unit": 18.9, "electronic_permittivity_tensor": [[3.6, 0, 0], [0, 3.64, 0], [0, 0, 3.58]], "born_charges_e": [{"site": "Sr1", "mean": 2.5, "tensor": [[2.37, 0, 0], [0, 2.63, 0], [0, 0, 2.52]]}, {"site": "Sr2", "mean": 2.47, "tensor": [[2.66, -0.01, 0], [-0.06, 2.42, 0], [0, 0, 2.33]]}, {"site": "Sn", "mean": 4.19, "tensor": [[3.93, 0.21, 0], [-0.2, 4.37, 0], [0, 0, 4.28]]}, {"site": "O1", "mean": -2.23, "tensor": [[-2.99, 0, 0], [0, -1.92, 0], [0, 0, -1.77]]}, {"site": "O2", "mean": -2.29, "tensor": [[-1.79, 0, 0], [0, -2.54, 0.64], [0, 0.68, -2.53]]}, {"site": "O3", "mean": -2.28, "tensor": [[-1.68, 0, 0], [0, -2.61, -0.64], [0, -0.69, -2.53]]}, {"site": "O4", "mean": -2.23, "tensor": [[-2.8, 0.02, 0], [-0.03, -1.99, 0], [0, 0, -1.91]]}]}, "ground_state": {"method": "r²SCAN", "program": "dft", "energy_above_hull_meV_per_atom": 1, "magnetic_order": "none"}, "notes_on_the_results": {"notes": ["The field's k-mesh was a little too coarse. So the response is corrected by two thirds of the change that r²SCAN shows from that mesh to a converged one, since HSE06's electronic permittivity changed by about that share in our tests. Uncorrected, its mean is 3.59.", "The structure's stability wasn't tested in HSE06. In r²SCAN a vibration at Γ is imaginary, at 55i cm⁻¹."]}, "run_times": {"this_property": ["HSE06 single point (24 atoms, 15 k-points): 79 s on 16 vCPUs (Intel Xeon).", "HSE06 DFPT permittivity and Born charges with their ground state (24 atoms, 15 k-points): 24 min on 16 vCPUs (Intel Xeon).", "r²SCAN DFPT permittivity and Born charges with their ground state, 2 runs (24 atoms): 40 s (15 k-points) and 8.6 min (32 k-points, 64-point k-mesh for the field's response in a reduced basis) on 16 vCPUs.", "Together these used 9.1 vCPU-hours."]}}